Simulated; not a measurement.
{"material": "Fd-3m C(100) on P4₂/mnm MoO₂(001)", "what": "A dielectric film's permittivity, and the inverse capacitance of its ideal interface, calculated in r²SCAN+rVV10", "check_against_measurements": "The interface capacitance from this method failed its check against measurements, so it is only an ideal, abrupt interface's and shouldn't be taken for a real device's. On six measured capacitors it did worse than guessing, being about 60 m²/F too low for two of amorphous Al₂O₃, for which sapphire stood in, and from 7 too low to 9 too high for the others. The permittivities were far better than guessing, but also missed the bars that were set beforehand: the static one through a few crystals with soft modes, and the electronic one narrowly.", "cell": {"method": "Both lattices are from r²SCAN+rVV10 in VASP, and the electrode is strained to fit the film. This is the pair's smallest fit, whose faces needn't be those that would grow. The learned potential PET-MAD, with D3's dispersion, relaxed 32 placings and chose the endings and how the two lie. r²SCAN+rVV10 in our DFT code then relaxed the stack to 0.01 eV/Å, within any symmetry that it nearly had, and with the electrode's last 3 Å held where that potential left it. The DFT runs have no spin. It wasn't searched for unstable modes, and nothing tests whether the two would react.", "film": {"bulk_lattice_lengths_A": [3.559, 3.559, 3.559], "atoms": 104, "thickness_between_outer_atoms_A": 21.4, "plane_at_the_interface_before_relaxing": "4 C"}, "electrode": {"bulk_lattice_lengths_A": [4.912, 4.912, 2.706], "atoms": 27, "thickness_between_outer_atoms_A": 11.0, "plane_at_the_interface_before_relaxing": "1 Mo and 2 O", "strain_in_the_plane": "+2.5% and +2.5%"}, "shortest_distance_across": "1.39 Å, from the electrode's O to the film's C"}, "warnings": ["Hydrogen closes the film's outer face."], "definitions": "The permittivity is along the film's normal. For a film of thickness t, 1/C per area is t/(ε ε₀) plus this one interface's inverse capacitance, and a capacitor's other interface adds its own. t counts from where the film would begin if all its atoms had the density of its middle, and each Å by which that plane is moved into the film adds 11.29/ε m²/F. A negative value only means that the film acts thinner than t. The added oxide thickness is the same quantity in Å of SiO₂. The electrode's imperfect screening is included. A small part of that, the Fermi level's rise within its bands, was worked out from its levels outside the program. Here t counts from 0.91 Å above the electrode's highest atom. Our DFT code's own output counts t from the input's dielectric_boundary, midway between the two sides, and lacks that small part, so it prints another value.", "with_relaxed_ions": {"method": "r²SCAN+rVV10, on 5×5 k-points with 0.15 eV of Gaussian smearing. A charged sheet over the film draws in 3×10¹² electrons per cm², and the values come from a straight line through the potential's change in the film. The ions relax in its field, at 0 K, with the film free along its normal and in shear but clamped in its plane. Constant forces cancel those that the first relaxation left.", "program": "Our DFT code (PAW, 500 eV)", "known_error": "The permittivity was a median of 4% from measurements at room temperature, on 39 crystals, but four of the five measured above 30 came out 18 to 110% too high. The inverse capacitance failed its check, and in trials on about 40 stacks a thicker film, a tighter relaxation or an electrode's finer k-mesh moved it by up to 0.8 m²/F, but for one that then fell into another structure.", "errors_from_the_lines_bend_and_any_leak_alone": {"permittivity": 0.02, "inverse_capacitance_m2_per_F": 0.08}, "static_permittivity": 5.8, "inverse_interface_capacitance_m2_per_F": -2.7, "added_oxide_thickness_A": -0.9}, "with_frozen_ions": {"method": "r²SCAN+rVV10, on 5×5 k-points with 0.15 eV of Gaussian smearing. A charged sheet over the film draws in 3×10¹² electrons per cm², and the values come from a straight line through the potential's change in the film. The ions are frozen.", "program": "Our DFT code (PAW, 500 eV)", "known_error": "The permittivity was 5% too high on average, against 36 measured crystals. This inverse capacitance wasn't compared with measurements. A k-mesh twice as fine moved it by up to 0.3 m²/F on ten electrodes. VASP repeated it within 0.5 on five of the six stacks that had a value in both codes.", "errors_from_the_lines_bend_and_any_leak_alone": {"permittivity": 0.02, "inverse_capacitance_m2_per_F": 0.09}, "electronic_permittivity": 5.8, "inverse_interface_capacitance_m2_per_F": -0.4, "added_oxide_thickness_A": -0.1}, "bulk_crystal": {"method": "The dielectric response of the film's bulk crystal in r²SCAN+rVV10, along the film's normal, at 0 K and in a fixed cell", "program": "our DFT code", "known_error": "Against measurements, the electronic value was 5% too high on average (41 crystals). The static one was a median of 5% off (43), but up to 60% too high where a mode is soft, and over three times too high in rutile.", "pressure_at_this_lattice_GPa": -0.5, "static_permittivity": 5.79, "electronic_permittivity": 5.79}, "structure": {"about": "As relaxed above. The first 104 atoms are the film's.", "cell_in_the_plane_A": [[5.033, 0.0], [0.0, 5.033]], "symbols": "C C C C C C C C C C C C C C C C C C C C C C C C H H C C C C C C C C C C C C C C C C C C C C C C C C H H C C C C C C C C C C C C C C C C C C C C C C C C H H C C C C C C C C C C C C C C C C C C C C C C C C H H Mo O O Mo O O Mo O O Mo O O Mo O O Mo O O Mo O O Mo O O Mo O O", "positions_A": "4.97 1.19 38.75; 0.09 -0.06 37.91; 1.34 -0.06 37.02; 1.33 1.19 36.13; 0.08 1.19 35.24; 0.08 -0.06 34.35; 1.33 -0.06 33.46; 1.33 1.19 32.57; 0.08 1.19 31.68; 0.08 -0.06 30.79; 1.33 -0.06 29.90; 1.33 1.19 29.01; 0.08 1.19 28.12; 0.08 -0.06 27.23; 1.34 -0.06 26.35; 1.34 1.20 25.46; 0.08 1.19 24.57; 0.08 -0.06 23.69; 1.32 -0.06 22.79; 1.32 1.19 21.90; 0.08 1.19 20.95; 0.09 4.97 20.00; 1.43 -0.05 19.16; 1.86 1.24 18.43; 3.98 1.20 39.03; 0.32 1.19 39.79; 4.97 3.71 38.75; 0.09 2.45 37.91; 1.34 2.45 37.02; 1.33 3.71 36.13; 0.08 3.71 35.24; 0.08 2.45 34.35; 1.33 2.45 33.46; 1.33 3.71 32.57; 0.08 3.71 31.68; 0.08 2.45 30.79; 1.33 2.45 29.90; 1.33 3.71 29.01; 0.08 3.71 28.12; 0.08 2.45 27.23; 1.34 2.45 26.35; 1.34 3.71 25.46; 0.08 3.71 24.57; 0.08 2.45 23.68; 1.32 2.45 22.79; 1.32 3.71 21.91; 0.09 3.72 20.96; 0.09 2.46 20.04; 1.41 2.47 19.21; 1.76 3.72 18.34; 3.97 3.71 39.03; 0.32 3.71 39.79; 2.45 1.19 38.75; 2.60 -0.06 37.91; 3.86 -0.06 37.02; 3.85 1.19 36.13; 2.59 1.19 35.24; 2.59 -0.06 34.35; 3.85 -0.06 33.46; 3.85 1.19 32.57; 2.59 1.19 31.68; 2.59 -0.06 30.79; 3.85 -0.06 29.90; 3.85 1.19 29.01; 2.59 1.19 28.13; 2.59 -0.06 27.24; 3.85 -0.06 26.35; 3.85 1.19 25.46; 2.59 1.20 24.56; 2.59 -0.06 23.67; 3.87 -0.06 22.79; 3.86 1.19 21.89; 2.59 1.19 21.05; 2.59 4.94 20.20; 3.79 4.94 19.20; 3.36 1.18 18.57; 1.46 1.19 39.03; 2.83 1.19 39.79; 2.45 3.71 38.75; 2.60 2.45 37.91; 3.86 2.45 37.02; 3.85 3.71 36.13; 2.59 3.71 35.24; 2.59 2.45 34.35; 3.85 2.45 33.46; 3.85 3.71 32.57; 2.59 3.71 31.68; 2.59 2.45 30.79; 3.85 2.45 29.90; 3.85 3.71 29.01; 2.59 3.71 28.13; 2.59 2.45 27.24; 3.85 2.45 26.35; 3.85 3.71 25.46; 2.59 3.71 24.56; 2.59 2.45 23.67; 3.87 2.45 22.78; 3.87 3.72 21.90; 2.59 3.72 21.08; 2.57 2.47 20.23; 3.79 2.47 19.28; 3.44 3.67 18.40; 1.46 3.71 39.03; 2.83 3.71 39.79; 3.15 2.33 6.23; 1.85 3.65 6.00; 4.46 1.03 6.00; 0.64 4.85 7.33; 4.27 3.45 7.35; 2.04 1.22 7.35; 3.16 2.33 8.66; 1.75 3.74 8.63; 4.56 0.92 8.63; 0.62 4.84 9.85; 4.23 3.40 9.99; 2.09 1.28 10.00; 3.14 2.34 11.48; 1.69 3.81 11.38; 4.63 0.85 11.36; 0.65 4.86 12.84; 4.28 3.45 12.69; 2.00 1.24 12.72; 3.16 2.36 13.92; 1.74 3.76 14.10; 4.50 0.91 14.02; 0.48 4.82 15.34; 4.17 3.44 15.35; 2.14 1.38 15.40; 3.15 2.14 16.87; 1.45 3.62 16.98; 4.62 0.99 16.51"}, "run_times": ["structure search with the learned potential PET-MAD and D3 (131 atoms): 445 s on 16 vCPUs (AMD EPYC).", "r²SCAN+rVV10 relaxation of the stack in our DFT code (131 atoms): 457 s on 16 vCPUs (AMD EPYC).", "r²SCAN+rVV10 gating of the stack with frozen ions in our DFT code (131 atoms): 305 s on 16 vCPUs (AMD EPYC).", "r²SCAN+rVV10 gating of the stack with relaxed ions in our DFT code (131 atoms): 1,646 s on 16 vCPUs (AMD EPYC).", "r²SCAN+rVV10 dielectric response of the bulk crystal in our DFT code (2 atoms): 11 s on 16 vCPUs (AMD EPYC)."]}